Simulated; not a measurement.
{"molecule": "ReO(OH)", "what": "How hydroxooxorhenium ionises, takes up an electron and breaks into ions, in the gas", "formula": "HO2Re", "ligands": {"OH": "hydroxo"}, "about": "Each species is calculated as one molecule in vacuum, in its lowest form found. Molecules are chosen to fill series, and some have never been made.", "series": ["The ions of MO(OH), in the gas", "The ions of Re(O)X, in the gas", "The ions of ReOₙ(OH), in the gas", "Ions by the loss of O from MO(OH), in the gas", "Ions by the loss of O from Re(O)X, in the gas", "Ions by the loss of O from ReOₙ(OH), in the gas", "Ions by the loss of OH from MO(OH), in the gas", "Ions by the loss of X from Re(O)X, in the gas", "Ions by the loss of OH from ReOₙ(OH), in the gas"], "method": {"program": "PySCF 2.15.1, with density fitting. Our own code converges most of its orbitals, by direct minimisation, moves the atoms, and does some of its sums in a faster order.", "structures": "Relaxed in ωB97X-D3(BJ) and def2-TZVP (def2-SVP on C and H past 12 atoms), with core potentials beyond Kr, and with diffuse s and p functions for an anion. Differences of its forces gave the harmonic vibrations. Hirshfeld's charges and spins rest on spherical, spin-restricted Hartree–Fock atoms in their ground configurations, with fractional fillings.", "search": "A neutral's shapes, conformers and spins were searched with the learned potential OrbMol-v2, and then with DFT. Each ion was relaxed in its likely spins, first in def2-SVP, from the neutral's structure, from forms that the potential proposed and, with up to 8 atoms, from stretched and bent ones. It's the lowest form that any start reached, even if its bonds changed. Other isomers weren't searched for, and may lie lower.", "energies": "Differences of single points on those structures, with all electrons and scalar relativity (X2C), in x2c-TZVPPall with diffuse s, p and d functions (on H, x2c-TZVPall with a diffuse s). Each electronic state is the lowest found in ωB97X-D3(BJ), and the other methods start from it. Open shells are unrestricted, and so is a singlet where that was found to lower it. The main method is ωB97M-V, whose VV10 term is added after convergence, and B2GP-PLYP is a double hybrid. Each species has the spin that is lowest in ωB97M-V, unless all three other functionals put another lower. PBE0, and r²SCAN more so, tend to spread a hole or an extra electron too widely, which makes such ions too stable. An anion counts only if it holds its electron, in ωB97M-V and at its own structure, since the energy of one that doesn't depends on the basis.", "CCSD(T)": "On BHandHLYP's determinant of the same state, in x2c-QZVPPall with diffuse s to f functions (on H, x2c-TZVPPall with diffuse s and p). The empty orbitals are cut to the natural ones with fillings over about 10⁻⁴, and MP2 adds the rest. The valence is correlated, with the outer core of groups 1 to 12 and the filled d shell of groups 13 and 14. It isn't extrapolated to a complete basis.", "shared_terms": "Every method's value includes the same spin–orbit shift, from two-component X2C with Boettger's screening, in a split-valence basis, with 30% exact and 70% non-collinear Slater exchange, whose spin part is scaled where a transition metal's spin would otherwise change. In tests that scaling itself lowered a state by up to 0.14 eV (2% of an ionisation energy), and which states had it isn't recorded. The shift can also miss much of a degenerate level's lowering, which matters most in small radicals of heavy metals. Adiabatic values and thresholds are for 0 K, with the same unscaled zero-point energies. Vertical ones have none. An affinity is positive where the anion lies below the neutral.", "neutrals_whose_search_was_refined_in_PBE0-D3(BJ)_in_dft": ["OH"]}, "checks_against_measurements": ["On 24 measured vertical ionisation energies of transition metals' compounds (d⁰ and d¹⁰ halides and oxides, metallocenes and two carbonyls), ωB97M-V is off by a mean of 0.22 eV (2.3%), which passes the limit of 5% that was set beforehand, as do its trends. It had no case like this one, so this counts as unchecked.", "On 23 measured adiabatic ionisation energies of transition metals' compounds (small oxides, carbonyls, Cp compounds and three monofluorides), ωB97M-V is off by a mean of 0.22 eV (2.9%), which passes the limit of 5% that was set beforehand, as do its trends. It had no case like this one, so this counts as unchecked.", "On 36 measured adiabatic electron affinities of transition metals' compounds (mostly oxides and carbonyls, with only two halides), ωB97M-V is off by a mean of 0.20 eV (9.8%), which passes the limit of 12% that was set beforehand, as do its trends. It had no case like this one, so this counts as unchecked.", "On 14 measured vertical detachment energies (two thirds of them of metal halides' closed-shell anions), ωB97M-V is off by a mean of 0.13 eV (2.7%), but that is too few to judge. It gave no value for 1 more. Its mean signed error is -2.0%, and its largest is 0.22 eV. Its differences between related molecules are 17% off, and 5 of the 5 that are clearly not zero have the right sign. The other methods' mean errors are PBE0-D3(BJ) 11.1% on 14, r²SCAN-D4 15.0% on 14, B2GP-PLYP-D3(BJ) 5.4% on 14, CCSD(T) 1.2% on 14.", "On 16 measured thresholds of dissociative ionisation (of halomethanes, three hydrides and three carbonyls), ωB97M-V is off by a mean of 0.25 eV (2.1%), which passes the limit of 3% that was set beforehand, as do its trends. It had no case like this one, so this counts as unchecked.", "Vertical affinities and the other thresholds have no check of their own."], "check_of_the_search": "120 of these molecules, of up to 25 atoms, were drawn at random and calculated again from other starts, with twice the search. Of 63 main-group ones, 59 kept their ionisation energies and adiabatic affinity within 0.05 eV (about 0.5% of an ionisation energy), and in 1 a value changed by over 0.2 eV or only one search found the ion. Of 57 with a transition metal, 54 kept their ionisation energies and adiabatic affinity within 0.05 eV (about 0.5% of an ionisation energy), and in none a value changed by over 0.2 eV or only one search found the ion.", "check_in_a_second_code": "Psi4 1.11 repeated ωB97M-V's single points for 56 small molecules drawn at random, from its own first guess and with no search for the electronic state. Of 99 adiabatic ionisation energies and affinities, 88 agree within 0.02 eV (about 0.2% of an ionisation energy, or 1% of an affinity), and 9 differ by over 0.1 eV. In 8 of those Psi4's total energies are the higher, as they would be if it stopped in a higher state. The median difference is 0.3 meV. ", "doubts": ["Some of these results are doubtful; see the notes after them."], "ionisation": {"vertical_ionisation_energy": {"eV": {"ωB97M-V": 8.63, "PBE0-D3(BJ)": 8.37, "r²SCAN-D4": 8.3, "B2GP-PLYP-D3(BJ)": 8.48, "CCSD(T)": 8.4}, "agreement": "They agree on its sign, and span 0.33 eV (4% of ωB97M-V's).", "of_which_eV": {"spin–orbit": 0.11}}, "adiabatic_ionisation_energy": {"eV": {"ωB97M-V": 8.56, "PBE0-D3(BJ)": 8.31, "r²SCAN-D4": 8.26, "B2GP-PLYP-D3(BJ)": 8.41, "CCSD(T)": 8.39}, "agreement": "They agree on its sign, and span 0.30 eV (4% of ωB97M-V's).", "of_which_eV": {"zero-point": 0.02, "spin–orbit": 0.09}}, "the_ion's_relaxation_from_the_neutral's_structure_in_ωB97M-V_eV": -0.07, "the_orbital_that_is_emptied_in_ωB97M-V": {"percent_on": {"Re 6s": 53, "Re 5d": 41, "O 2p": 5}, "rms_radius_Å": 1.5, "without_that_electron_it_is_a": "quartet"}}, "attachment": {"vertical_electron_affinity": {"eV": {"ωB97M-V": 1.45, "PBE0-D3(BJ)": 1.43, "r²SCAN-D4": 1.38, "B2GP-PLYP-D3(BJ)": 1.49, "CCSD(T)": 1.51}, "agreement": "They agree on its sign, and span 0.13 eV (9% of ωB97M-V's).", "of_which_eV": {"spin–orbit": 0.14}}, "adiabatic_electron_affinity": {"eV": {"ωB97M-V": 1.68, "PBE0-D3(BJ)": 1.63, "r²SCAN-D4": 1.59, "B2GP-PLYP-D3(BJ)": 1.74, "CCSD(T)": 1.8}, "agreement": "They agree on its sign, and span 0.21 eV (12% of ωB97M-V's).", "of_which_eV": {"zero-point": 0.03, "spin–orbit": 0.13}}, "anion's_vertical_detachment_energy": {"eV": {"ωB97M-V": 1.89, "PBE0-D3(BJ)": 1.92, "r²SCAN-D4": 1.87, "B2GP-PLYP-D3(BJ)": 1.96, "CCSD(T)": 1.98}, "agreement": "They agree on its sign, and span 0.11 eV (6% of ωB97M-V's).", "of_which_eV": {"spin–orbit": 0.17}}, "the_ion's_relaxation_from_the_neutral's_structure_in_ωB97M-V_eV": -0.2, "the_extra_electron's_orbital_in_the_relaxed_anion_in_ωB97M-V": {"percent_on": {"Re 5d": 99}, "rms_radius_Å": 1.2, "without_that_electron_it_is_a": "triplet"}}, "breaking": {"a_threshold_is": "The least energy that an electron has to bring, for two parts at rest in their lowest forms. An ion can appear later than that, since no barrier or rate of breaking is calculated, and attachment happens only at the molecule's resonances, which aren't calculated either. A negative threshold means that the step gives out energy. To break a bond into neutrals or an ion pair, an electron usually has to excite the molecule first, which can take several eV more than the energy given. Only the breaks that are listed were calculated, and another, such as one within a ligand or the loss of H2 or HX, may need less.", "breaks": [{"parts": [{"species": "Re(OH)", "name": "hydroxorhenium", "spins": {"Re(OH)": "quintet", "Re(OH)⁺": "sextet", "Re(OH)⁻": "sextet"}, "in_ωB97M-V_eV": {"adiabatic ionisation energy": 7.94, "adiabatic electron affinity": 0.7}}, {"species": "O", "name": "oxygen atom", "spins": {"O": "triplet", "O⁺": "quartet", "O⁻": "doublet"}, "in_ωB97M-V_eV": {"adiabatic ionisation energy": 13.79, "adiabatic electron affinity": 1.47}}], "thresholds": [{"bond dissociation energy at 0 K": "ReO(OH) → Re(OH) + O", "eV": {"ωB97M-V": 6.54, "PBE0-D3(BJ)": 6.65, "r²SCAN-D4": 7.14, "B2GP-PLYP-D3(BJ)": 6.87, "CCSD(T)": 6.68}, "agreement": "They agree on its sign, and span 0.60 eV (9% of ωB97M-V's).", "of_which_eV": {"zero-point": -0.1, "spin–orbit": -0.09}}, {"dissociative ionisation": "e⁻ + ReO(OH) → Re(OH)⁺ + O + 2 e⁻", "eV": {"ωB97M-V": 14.48, "PBE0-D3(BJ)": 14.22, "r²SCAN-D4": 14.64, "B2GP-PLYP-D3(BJ)": 14.67, "CCSD(T)": 14.46}, "agreement": "They agree on its sign, and span 0.45 eV (3% of ωB97M-V's).", "of_which_eV": {"zero-point": -0.1, "spin–orbit": 0.18}, "dissociation_energy_of_ReO(OH)⁺_into_these_in_ωB97M-V_eV": 5.92}, {"dissociative ionisation": "e⁻ + ReO(OH) → Re(OH) + O⁺ + 2 e⁻", "eV": {"ωB97M-V": 20.33, "PBE0-D3(BJ)": 20.48, "r²SCAN-D4": 20.83, "B2GP-PLYP-D3(BJ)": 20.52, "CCSD(T)": 20.18}, "agreement": "They agree on its sign, and span 0.65 eV (3% of ωB97M-V's).", "of_which_eV": {"zero-point": -0.1, "spin–orbit": -0.09}, "dissociation_energy_of_ReO(OH)⁺_into_these_in_ωB97M-V_eV": 11.77}, {"dissociative attachment": "e⁻ + ReO(OH) → Re(OH)⁻ + O", "eV": {"ωB97M-V": 5.84, "PBE0-D3(BJ)": 5.93, "r²SCAN-D4": 6.4, "B2GP-PLYP-D3(BJ)": 6.2, "CCSD(T)": 5.81}, "agreement": "They agree on its sign, and span 0.59 eV (10% of ωB97M-V's).", "of_which_eV": {"zero-point": -0.13, "spin–orbit": 0.2}, "dissociation_energy_of_ReO(OH)⁻_into_these_in_ωB97M-V_eV": 7.52}, {"dissociative attachment": "e⁻ + ReO(OH) → Re(OH) + O⁻", "eV": {"ωB97M-V": 5.07, "PBE0-D3(BJ)": 5.28, "r²SCAN-D4": 5.65, "B2GP-PLYP-D3(BJ)": 5.5, "CCSD(T)": 5.29}, "agreement": "They agree on its sign, and span 0.58 eV (11% of ωB97M-V's).", "of_which_eV": {"zero-point": -0.1, "spin–orbit": -0.09}, "dissociation_energy_of_ReO(OH)⁻_into_these_in_ωB97M-V_eV": 6.76}, {"ion pair": "e⁻ + ReO(OH) → Re(OH)⁺ + O⁻ + e⁻", "eV": {"ωB97M-V": 13.01, "PBE0-D3(BJ)": 12.86, "r²SCAN-D4": 13.15, "B2GP-PLYP-D3(BJ)": 13.3, "CCSD(T)": 13.07}, "agreement": "They agree on its sign, and span 0.44 eV (3% of ωB97M-V's).", "of_which_eV": {"zero-point": -0.1, "spin–orbit": 0.18}}]}, {"parts": [{"species": "ReO", "name": "rhenium monoxide", "spins": {"ReO": "quartet", "ReO⁺": "quintet", "ReO⁻": "quintet"}, "in_ωB97M-V_eV": {"adiabatic ionisation energy": 8.53, "adiabatic electron affinity": 1.71}}, {"species": "OH", "name": "hydroxyl radical", "spins": {"OH": "doublet", "OH⁺": "triplet", "OH⁻": "singlet"}, "in_ωB97M-V_eV": {"adiabatic ionisation energy": 12.98, "adiabatic electron affinity": 1.7}}], "thresholds": [{"bond dissociation energy at 0 K": "ReO(OH) → ReO + OH", "eV": {"ωB97M-V": 5.06, "PBE0-D3(BJ)": 5.03, "r²SCAN-D4": 5.18, "B2GP-PLYP-D3(BJ)": 5.1, "CCSD(T)": 4.97}, "agreement": "They agree on its sign, and span 0.21 eV (4% of ωB97M-V's).", "of_which_eV": {"zero-point": -0.13}}, {"dissociative ionisation": "e⁻ + ReO(OH) → ReO⁺ + OH + 2 e⁻", "eV": {"ωB97M-V": 13.66, "PBE0-D3(BJ)": 13.34, "r²SCAN-D4": 13.48, "B2GP-PLYP-D3(BJ)": 13.84, "CCSD(T)": 13.43}, "agreement": "They agree on its sign, and span 0.50 eV (4% of ωB97M-V's).", "of_which_eV": {"zero-point": -0.13, "spin–orbit": 0.08}, "dissociation_energy_of_ReO(OH)⁺_into_these_in_ωB97M-V_eV": 5.1}, {"dissociative ionisation": "e⁻ + ReO(OH) → ReO + OH⁺ + 2 e⁻", "eV": {"ωB97M-V": 18.03, "PBE0-D3(BJ)": 17.98, "r²SCAN-D4": 18.17, "B2GP-PLYP-D3(BJ)": 18.03, "CCSD(T)": 17.89}, "agreement": "They agree on its sign, and span 0.28 eV (2% of ωB97M-V's).", "of_which_eV": {"zero-point": -0.17}, "dissociation_energy_of_ReO(OH)⁺_into_these_in_ωB97M-V_eV": 9.57}, {"dissociative attachment": "e⁻ + ReO(OH) → ReO⁻ + OH", "eV": {"ωB97M-V": 3.43, "PBE0-D3(BJ)": 3.44, "r²SCAN-D4": 3.64, "B2GP-PLYP-D3(BJ)": 3.6, "CCSD(T)": 3.4}, "agreement": "They agree on its sign, and span 0.24 eV (7% of ωB97M-V's).", "of_which_eV": {"zero-point": -0.14, "spin–orbit": 0.09}, "dissociation_energy_of_ReO(OH)⁻_into_these_in_ωB97M-V_eV": 5.11}, {"dissociative attachment": "e⁻ + ReO(OH) → ReO + OH⁻", "eV": {"ωB97M-V": 3.35, "PBE0-D3(BJ)": 3.45, "r²SCAN-D4": 3.57, "B2GP-PLYP-D3(BJ)": 3.36, "CCSD(T)": 3.19}, "agreement": "They agree on its sign, and span 0.38 eV (11% of ωB97M-V's).", "of_which_eV": {"zero-point": -0.13}, "dissociation_energy_of_ReO(OH)⁻_into_these_in_ωB97M-V_eV": 4.9}, {"ion pair": "e⁻ + ReO(OH) → ReO⁺ + OH⁻ + e⁻", "eV": {"ωB97M-V": 11.96, "PBE0-D3(BJ)": 11.76, "r²SCAN-D4": 11.86, "B2GP-PLYP-D3(BJ)": 12.1, "CCSD(T)": 11.65}, "agreement": "They agree on its sign, and span 0.45 eV (4% of ωB97M-V's).", "of_which_eV": {"zero-point": -0.13, "spin–orbit": 0.08}}]}], "notes": ["In ωB97M-V the lowest dissociative ionisation here is e⁻ + ReO(OH) → ReO⁺ + OH + 2 e⁻, at 13.66 eV. It's the lowest in the other methods too.", "In ωB97M-V the lowest dissociative attachment here is e⁻ + ReO(OH) → ReO + OH⁻, at 3.35 eV. Another is lower in PBE0-D3(BJ)."]}, "structures": [{"species": "ReO(OH)", "spin": "triplet", "⟨S²⟩_in_ωB97M-V": 2.01, "spins_relaxed": ["singlet", "triplet", "quintet"], "electronic_energies_of_other_low_spins_over_this_one_eV": {"singlet": {"ωB97M-V": 0.37, "PBE0-D3(BJ)": 0.34, "r²SCAN-D4": 0.17, "B2GP-PLYP-D3(BJ)": 0.29, "note": "This is a mixture of spins (⟨S²⟩ is 1.00 in ωB97M-V), so the pure singlet's gap may differ much. It's probably about twice as large."}}, "starts_relaxed": {"by the learned potential": 58, "by DFT": 15}, "in_ωB97X-D3(BJ)": {"parts": [{"part": "Re", "count": 1, "Hirshfeld_charge_e": 0.38, "Hirshfeld_spin": 1.97}, {"part": "O", "count": 1, "distances_Å": {"Re–O": 1.672}, "Hirshfeld_charge_e": -0.29, "Hirshfeld_spin": -0.02}, {"part": "OH", "count": 1, "distances_Å": {"Re–O": 1.845}, "Hirshfeld_charge_e": -0.09, "Hirshfeld_spin": 0.05}], "angles_degrees": {"O–Re–O": [145]}, "zero_point_energy_eV": 0.43, "harmonic_wavenumbers_cm⁻¹": "154 416 572 765 1086 3946", "atoms_Å": "Re 0.000 0.000 0.000; O -0.313 1.195 -1.127; O 0.582 -0.328 1.720; H 0.890 0.151 2.490"}}, {"species": "ReO(OH)⁺", "spin": "quartet", "⟨S²⟩_in_ωB97M-V": 3.77, "spins_relaxed": ["doublet", "quartet"], "electronic_energies_of_other_low_spins_over_this_one_eV": {"doublet": {"ωB97M-V": 0.46, "PBE0-D3(BJ)": 0.56, "r²SCAN-D4": 0.46, "B2GP-PLYP-D3(BJ)": 0.46, "note": "This is a mixture of spins (⟨S²⟩ is 1.55 in ωB97M-V), so the pure doublet's gap may differ much."}}, "starts_relaxed": {"by the learned potential": 40, "by DFT": 12}, "in_ωB97X-D3(BJ)": {"parts": [{"part": "Re", "count": 1, "Hirshfeld_charge_e": 1.08, "Hirshfeld_spin": 2.87}, {"part": "O", "count": 1, "distances_Å": {"Re–O": 1.651}, "Hirshfeld_charge_e": -0.14, "Hirshfeld_spin": 0.04}, {"part": "OH", "count": 1, "distances_Å": {"Re–O": 1.81}, "Hirshfeld_charge_e": 0.06, "Hirshfeld_spin": 0.09}], "angles_degrees": {"O–Re–O": [141]}, "zero_point_energy_eV": 0.446, "harmonic_wavenumbers_cm⁻¹": "187 572 650 850 1133 3802", "atoms_Å": "Re 0.000 0.000 0.000; O -0.198 1.177 -1.141; O 0.577 -0.237 1.699; H 0.944 0.201 2.481"}}, {"species": "ReO(OH)⁻", "spin": "doublet", "⟨S²⟩_in_ωB97M-V": 0.76, "spins_relaxed": ["doublet", "quartet", "sextet"], "electronic_energies_of_other_low_spins_over_this_one_eV": {"quartet": {"ωB97M-V": 0.46, "PBE0-D3(BJ)": 0.48, "r²SCAN-D4": 0.59, "B2GP-PLYP-D3(BJ)": 0.62}}, "starts_relaxed": {"by the learned potential": 44, "by DFT": 13}, "in_ωB97X-D3(BJ)": {"parts": [{"part": "Re", "count": 1, "Hirshfeld_charge_e": -0.29, "Hirshfeld_spin": 1.03}, {"part": "O", "count": 1, "distances_Å": {"Re–O": 1.703}, "Hirshfeld_charge_e": -0.44, "Hirshfeld_spin": -0.03}, {"part": "OH", "count": 1, "distances_Å": {"Re–O": 1.922}, "Hirshfeld_charge_e": -0.27, "Hirshfeld_spin": 0.0}], "angles_degrees": {"O–Re–O": [164]}, "zero_point_energy_eV": 0.396, "harmonic_wavenumbers_cm⁻¹": "125 262 364 637 1017 3983", "atoms_Å": "Re 0.000 0.000 0.000; O -0.901 -0.150 1.437; O 1.193 -0.303 -1.476; H 1.773 -1.026 -1.702"}}], "notes_on_the_results": {"doubts": ["CCSD(T) is unsure, since its triples move it by 0.79 eV for e⁻ + ReO(OH) → Re(OH)⁺ + O + 2 e⁻ (and over 0.6 eV for 4 more thresholds).", "The methods disagree on the spin of ReO: the doublet is lower in r²SCAN-D4, by up to 0.04 eV. The relaxed ReO is taken as the quartet in every method.", "The methods disagree on the spin of ReO: the sextet is lower in PBE0-D3(BJ) and r²SCAN-D4, by up to 0.15 eV. The relaxed ReO is taken as the quartet in every method.", "The run of ReO with spin–orbit coupling didn't converge in its own spin, so its values lack that shift.", "The methods disagree on the spin of ReO⁺: the triplet is lower in B2GP-PLYP-D3(BJ), by up to 0.37 eV. The relaxed ReO⁺ is taken as the quintet in every method.", "The methods disagree on the spin of ReO⁺: the singlet is lower in B2GP-PLYP-D3(BJ), by up to 0.14 eV. The relaxed ReO⁺ is taken as the quintet in every method."]}, "run_times": ["search over shapes, conformers and spins, with the learned potential OrbMol-v2, 3 runs (2 to 4 atoms): 13 to 22 s each on 4 vCPUs (AMD EPYC).", "ωB97X-D3(BJ) relaxations of a neutral species, with its vibrations, and its single points in four functionals and with spin–orbit coupling, and its ions at that structure, its Hartree–Fock orbitals and its dipole in small fields, in PySCF, 5 runs (1 to 4 atoms): 21 to 753 s each on 4 vCPUs (AMD EPYC).", "CCSD(T) in a quadruple-zeta basis, in PySCF, 12 runs (2 to 4 atoms): 59 to 335 s each on 8 vCPUs (AMD EPYC).", "search over the ions' shapes, conformers and spins, with the learned potential OrbMol-v2, 2 runs (3 to 4 atoms): 16 to 25 s each on 4 vCPUs (AMD EPYC).", "ωB97X-D3(BJ) relaxations of a cation, with its vibrations, and its single points in four functionals and with spin–orbit coupling, in PySCF, 5 runs (1 to 4 atoms): 7 to 409 s each on 4 vCPUs (AMD EPYC).", "ωB97X-D3(BJ) relaxations of an anion, with its vibrations, and its single points in four functionals and with spin–orbit coupling, in PySCF, 5 runs (1 to 4 atoms): 10 to 785 s each on 4 vCPUs (AMD EPYC).", "CCSD(T) in a quadruple-zeta basis, in PySCF, 6 runs (1 to 2 atoms): 5 to 10 s each on 4 vCPUs (AMD EPYC)."]}